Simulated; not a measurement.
{"formula": "Y2HfNbN4", "space_group": "P2/m", "property": "Bader charges", "method": {"name": "r²SCAN, with Bader's analysis of the density", "program": "our DFT code", "known_error": "In our tests on over 100 crystals, our DFT code's and VASP's mean charges of an element differed by 0.01 e in the median, and by about 0.3 e at most, in perchlorates, where our DFT code's match a calculation with all the electrons."}, "notes": ["A Bader charge is not an oxidation state: in a salt it's usually smaller, and in an alloy it also counts how the atoms share the space.", "Our own script averages the atoms' charges, and gives any maximum of the density on a bond between two like atoms of a non-metal or metalloid to those atoms.", "Electrons between the atoms, as in an electride, count as an atom's unless the density has a maximum there.", "The values leave out spin–orbit coupling."], "structure": {"cell": {"a": 5.676, "b": 3.268, "c": 5.744, "beta": 109.19}, "sites": [["Y", "1a", 0, 0, 0], ["Y", "1e", 0.5, 0.5, 0], ["Hf", "1f", 0, 0.5, 0.5], ["Nb", "1g", 0.5, 0, 0.5], ["N", "2m", 0.2405, 0, 0.7263], ["N", "2n", 0.2562, 0.5, 0.2728]], "relaxed_in": "r²SCAN", "starting_structure": "a calculated one from the Alexandria database"}, "values": {"mean_charges_e": {"Y": 1.81, "Hf": 2.2, "Nb": 1.88, "N": -1.92}, "mean_basin_volumes_Å3": {"Y": 12.6, "Hf": 11.0, "Nb": 12.1, "N": 13.1}}, "ground_state": {"method": "r²SCAN", "program": "our DFT code", "energy_above_hull_meV_per_atom": 56, "magnetic_order": "none"}, "run_times": {"this_property": ["Our DFT code, r²SCAN single point with Bader charges (8 atoms, 864 k-points): 22 s on 16 vCPUs (Intel Xeon)."]}}